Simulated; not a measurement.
{"formula": "Eu6IO12", "space_group": "R-3", "property": "Bader charges", "method": {"name": "r²SCAN, with Bader's analysis of the density", "program": "our DFT code", "known_error": "In our tests on over 100 crystals, our DFT code's and VASP's mean charges of an element differed by 0.01 e in the median, and by about 0.3 e at most, in perchlorates, where our DFT code's match a calculation with all the electrons."}, "notes": ["Sites are numbered by element in the order of the structure's list, and are given only where an element's atoms differ by 0.05 e or more.", "A Bader charge is not an oxidation state: in a salt it's usually smaller, and in an alloy it also counts how the atoms share the space.", "Our own script averages the atoms' charges, and gives any maximum of the density on a bond between two like atoms of a non-metal or metalloid to those atoms.", "Electrons between the atoms, as in an electride, count as an atom's unless the density has a maximum there.", "The values leave out spin–orbit coupling.", "The remaining notes are on the crystal's structure and ground state.", "r²SCAN can make the volume of a compound of divalent Eu 5% too small. It also binds trivalent Eu too weakly, by about 0.6 eV for each Eu atom beyond its usual error, in our test against measurement.", "r²SCAN can choose the wrong magnetic order in a metal."], "caution": "The crystal's structure or ground state is in some doubt; see the notes after the results.", "structure": {"cell": {"a": 10.005, "c": 9.668}, "sites": [["Eu", "18f", 0.0423, 0.2517, 0.6455], ["I", "3a", 0, 0, 0], ["O", "18f", 0.0322, 0.227, 0.4029], ["O", "18f", 0.0435, 0.1765, 0.8921]], "relaxed_in": "r²SCAN", "starting_structure": "a guess, made by putting other elements into another crystal's structure, and relaxing or resizing it with learned potentials"}, "values": {"mean_charges_e": {"Eu": 2.0, "I": 3.56, "O": -1.3}, "charges_of_unlike_sites_e": {"O1": -1.34, "O2": -1.26}, "mean_basin_volumes_Å3": {"Eu": 15.8, "I": 8.8, "O": 14.6}}, "ground_state": {"method": "r²SCAN", "program": "our DFT code", "energy_above_hull_meV_per_atom": 0, "magnetic_order": "ferromagnetic"}, "notes_on_the_results": {"notes": ["The remaining notes are on the crystal's structure and ground state.", "Its Eu has a moment of about 6 μB, which marks it as trivalent, or nearly so. The real trivalent ion has no moment in its ground state, since its orbital moment, which is left out here, cancels its spin. r²SCAN also puts its one empty majority-spin 4f level at or just above the Fermi level, which closes any real gap or makes it far too narrow.", "r²SCAN puts europium's filled 4f states too high, which often closes a gap, and then makes its magnetic order unreliable. In that functional the crystal's electrons nearly fill whole bands, so the real one may well be a semiconductor."]}, "run_times": {"this_property": ["Our DFT code, r²SCAN single point with Bader charges (19 atoms, 8×8×8 k-mesh, spin-polarised): 2.2 min on 16 vCPUs (Intel Xeon)."]}}